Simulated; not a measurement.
{"formula": "Cs2HPO3", "space_group": "Pnma", "property": "relaxed structure and formation energy", "method": {"name": "r²SCAN", "program": "dft", "known_error": "On oxides and halides in our tests, it missed measured formation enthalpies by 0.07 eV per atom and volumes by 1% on average. Its competing phases and elements may have used any of our builds. Put on one zero, their energies agreed within 0.13 meV per atom in nine of ten, but about one magnetic run in fifty ended in another state."}, "notes": ["A learned potential took the relaxation's first steps, and DFT finished it. No distortion of lower symmetry was looked for, except any that an order of spins or orbitals brings, so the crystal may be unstable against one.", "The hull is built from a list of measured and predicted phases of these elements, in the same method. Most of those were relaxed by a learned potential and then loosely by DFT, which in a few left the potential's cell as it was.", "A label such as Cs1 counts that element's sites, in the structure's order.", "The formation energy is relative to bcc Cs, H₂ molecules, black P (measured enthalpies usually start from red P or else from white P, which lies higher) and O₂ molecules.", "Our list of phases has no other structure of this formula, so none was compared.", "The gap in r²SCAN is typically 20 to 30% too narrow, by our tests."], "values": {"formation_energy_eV_per_atom": -2.032, "energy_above_hull_meV_per_atom": 0, "cohesive_energy_eV_per_atom": 4.26, "band_gap_eV": 5.53, "gap_is_direct": false, "least_direct_gap_eV": 5.57, "density_g_per_cm3": 3.93, "volume_Å3_per_atom": 20.87, "magnetic_order": "none", "dimensions_of_bonding": 3, "is_polar": false, "nearest_neighbours_Å": {"H–P": 1.44, "P–O": 1.52, "Cs–O": 3.02}, "neighbours": {"Cs1": "6 O at 3.02 to 3.10 Å and 1 H at 3.22 Å", "Cs2": "9 O at 3.24 to 3.56 Å and 1 H at 3.28 Å", "H": "1 P at 1.44 Å and 2 Cs at 3.22 and 3.28 Å", "P": "1 H at 1.44 Å and 3 O (2 at 1.52 and 1 at 1.53 Å)", "O1": "1 P at 1.53 Å and 5 Cs at 3.07 to 3.32 Å", "O2": "1 P at 1.52 Å and 5 Cs at 3.02 to 3.56 Å"}, "shortest_distances_of_other_pairs_Å": {"Cs–P": 3.55}, "lowest_mixture_of_other_formulas": [{"formula": "Cs4P2O7", "space_group": "P6_3/mmc", "share_of_atoms": 0.619, "formation_energy_eV_per_atom": -2.413, "structure_is_by_analogy": true}, {"formula": "Cs3PO4", "space_group": "Pnma", "share_of_atoms": 0.191, "formation_energy_eV_per_atom": -2.348, "structure_is_from": "the Materials Project"}, {"formula": "CsPH2", "space_group": "P2_1", "share_of_atoms": 0.095, "formation_energy_eV_per_atom": -0.381, "structure_is_from": "our own calculations"}, {"formula": "H2", "share_of_atoms": 0.095}], "energy_above_that_mixture_meV_per_atom": -55}, "structure": {"cell": {"a": 8.261, "b": 6.415, "c": 11.029}, "sites": [["Cs", "4c", 0.0045, 0.25, 0.2203], ["Cs", "4c", 0.1645, 0.25, 0.581], ["H", "4c", 0.061, 0.25, 0.931], ["P", "4c", 0.2347, 0.25, 0.9179], ["O", "4c", 0.3007, 0.25, 0.0471], ["O", "8d", 0.2266, 0.5512, 0.3482]], "relaxed_in": "r²SCAN", "before_relaxation": {"source": "a guess, made by putting other elements into another crystal's structure, and relaxing or resizing it with learned potentials", "space_group": "Pnma", "cell": {"a": 8.29, "b": 6.372, "c": 11.001}, "sites": [["Cs", "4c", 0.0006, 0.25, 0.2206], ["Cs", "4c", 0.1606, 0.25, 0.5818], ["H", "4c", 0.0598, 0.25, 0.924], ["P", "4c", 0.2335, 0.25, 0.9174], ["O", "4c", 0.2911, 0.25, 0.0492], ["O", "8d", 0.2233, 0.5498, 0.3489]]}}, "notes_on_the_results": {"notes": ["The relaxed crystal is itself among the listed phases, one built by analogy with a form of Cs₂PO₃F.", "No moments survive from a start with parallel spins.", "The band gap is indirect, from Γ to a point near k = (0.33, 0.2, 0). The least direct gap lies at a point near k = (0.33, 0.13, 0). Here k is in the reciprocal axes of the conventional cell."]}, "run_times": {"relaxation_and_ground_state": ["The learned potential PET-MAD, first guess at the structure, which DFT may not use (28 atoms): 12 s on 4 vCPUs (AMD EPYC).", "r²SCAN single point (28 atoms, 18 k-points, spin-polarised): 39 s on 4 vCPUs (Intel Xeon).", "r²SCAN single point (28 atoms, 72 k-points): 7 s on 16 vCPUs (AMD EPYC).", "r²SCAN relaxation (28 atoms, 18 k-points, 6 steps): 18 s on 16 vCPUs (Intel Xeon).", "r²SCAN single point with band energies, 2 runs (28 atoms, 18 k-points): 11 s (bands at 15 k-points) and 39 s (bands at 55 k-points) on 16 vCPUs.", "Together these used 23 vCPU-minutes."]}}